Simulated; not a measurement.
{"formula": "YCoOs", "space_group": "Imma", "property": "magnetocrystalline anisotropy and orbital moments", "method": {"name": "r²SCAN with spin–orbit coupling, in the projected form, by second variation, summed by tetrahedra, without the spins' canting", "program": "dft", "known_error": "On 20 ferromagnetic metals in our tests, given their measured structures and orders, it had the measured easy direction for 16 and the anisotropy constant within a factor of two for 10, but another order can reverse its sign. r²SCAN has no unique form for spins that can tilt. On 60 random magnets with small cells, in the DFT code but with smearing, older PAW data and coarser k-meshes, the spin–orbit part in its multicollinear form, which we trust less, differed from the projected form's by a median of 21%, and had the other sign for 6."}, "notes": ["With so heavy an element, second variation can be a third off a self-consistent result.", "The anisotropy is for 0 K, and includes the dipolar energy. We haven't tested the orbital moments against measurements.", "The remaining notes are on the crystal's structure and ground state.", "r²SCAN can give a metal moments that are too large, or that the real one lacks, and can choose the wrong order."], "caution": "The crystal's structure or ground state is in some doubt; see the notes after the results.", "structure": {"cell": {"a": 5.131, "b": 5.366, "c": 7.362}, "sites": [["Y", "4e", 0, 0.25, 0.62], ["Co", "4a", 0, 0, 0], ["Os", "4c", 0.25, 0.25, 0.25]], "relaxed_in": "r²SCAN", "starting_structure": "a calculated one, made by putting other elements into a structure from the Materials Project or the Crystallography Open Database and relaxing it with the learned potential PET-OMat"}, "values": {"anisotropy_constant_MJ_per_m3": 1.55, "anisotropy_energy_meV_per_magnetic_atom": 0.49, "easy_axis": "a", "hard_axis": "c", "direction_is_clear_of_the_k_point_error": true, "orbital_moments_μB": {"spins along a": {"Co": 0.111}, "spins along b": {"Co": 0.116}}}, "ground_state": {"method": "r²SCAN", "program": "dft", "energy_above_hull_meV_per_atom": 0, "magnetic_order": "antiferromagnetic"}, "notes_on_the_results": {"notes": ["In the calculated order, spins are opposed in all of the Co–Co pairs at 2.68 Å. The real crystal's pattern can be another.", "Spin–orbit coupling is added to the collinear state by second variation. In r²SCAN the spin moments within atomic spheres are Co ±1.65 μB.", "The easiest direction is a. Spins along b cost 0.49 meV per magnetic atom more, and along c, the hardest, 2.20. The barrier between the first two is K = 1.55 MJ/m³, to within about 0.13 from the k-points and how they are summed.", "In meV per magnetic atom, the energy along b less that along a is made of +0.396 from spin–orbit coupling in second variation with smearing, +0.078 from removing the smearing and +0.016 from the dipolar fields between the atoms (without a sample's shape). Half the change in each element's spin–orbit energy is Y +0.060, Co −0.067, Os +0.264. That splits what two elements cause together equally between them, and would add up to the first part if second order were exact. Here the shares add up to +0.257, which is far from it, so they are at best a rough guide to which element causes the anisotropy.", "Orbital moments are means over a site's atoms, projected on orthogonalised (Löwdin) atomic orbitals, in second variation, and positive where parallel to the atom's spin.", "The dipolar part is summed over the spin density of the run without spin–orbit coupling. It leaves out each atom's field on itself, taking an atom to be all the points that lie nearest to it. With touching spheres as the atoms, it would be +0.01 meV per magnetic atom, in place of +0.02.", "In its projected form, r²SCAN sees the spin density only along the direction that is being tested, so a tilt of the spins away from that direction has no exchange field. Symmetry lets the spins cant when they lie along some of these directions. The projected form leaves out the energy of that canting, which can exceed the whole anisotropy, and reverse its sign.", "The finest k-mesh has 11,664 points. The directions' energies are summed on it by tetrahedra, which have no smearing but converge more slowly with the k-mesh. The density, the spin and orbital moments and the elements' shares have a Gaussian smearing of 0.1 eV. The PAW data and the cutoff, of 594 eV, are the defaults of the DFT code.", "The remaining notes are on the crystal's structure and ground state.", "Against the structure on which the magnetic orders were first compared, the lowest one's relaxation strains the crystal by up to 3.6%."]}, "run_times": {"this_property": ["r²SCAN single point (6 atoms, 432 k-points, spin-polarised): 61 s on 4 vCPUs (Intel Xeon).", "NumPy and SciPy, dipolar sum over the spin density: 5 s on 4 vCPUs (Intel Xeon).", "r²SCAN single point with force-theorem magnetic anisotropy, continued from the converged state, 2 runs (6 atoms, 432 k-points, spin-polarised): 9.8 min (3,456-point k-mesh for the non-self-consistent bands) and 26 min (11,664-point k-mesh for the non-self-consistent bands) on 4 vCPUs (Intel Xeon).", "Together these used 2.5 vCPU-hours."]}}